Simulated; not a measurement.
{"material": "Na(110) on NiSi(210) (MnP structure)", "family": "metal films on silicides and a germanide", "design": {"metal": "Na(110)", "substrate": "NiSi(210)"}, "interface": "Na(110) on NiSi(210) (MnP structure)", "metal_structure": "bcc", "model": "A clean film on a clean face, at 0 K. It is strained to a common cell with at least six of its atoms to a layer, and never to a smaller one or a multiple of that, even where the two lattices match, so it usually meets the face at many different sites. The work of adhesion is the work to part them, or twice the metal's surface energy if that is less. The contact angle follows from it by the Young–Dupré equation.", "method": "r²SCAN+rVV10 with PAW at 450 eV, in the DFT code. The learned potential PET-MAD searched for the face's reconstruction and the film's placing, and DFT relaxed the lowest that it found, with the ceramic's lower half held and the film's outer layers rigid. There is no dipole correction. Each material's crystal and surface energy, and an insulator's band edges, were calculated once beforehand, and aren't among this design's timed runs.", "check_against_measurements": {"summary": "No measurement of wetting was found for these crystals, so the values are unchecked. On insulating oxides and halides, the same method's changes were 0.73 J/m² off, against 0.84 for predicting none.", "properties": {}}, "known_limit": "The work to part is the strained film's, while the metal's surface energy is the unstrained one. The contact angle, the cap on the work of adhesion and any interface energy therefore mix the two, and may be biased where the strain changes the film's area by over 5%, as it does in this cell. The size of that bias wasn't calculated.", "caution": "Some of these results are doubtful; see the notes after them.", "work_of_adhesion_J_per_m2": 0.53, "work_to_part_J_per_m2": 1.66, "work_to_part_before_sides_relax_J_per_m2": 1.87, "work_to_part_by_PET_MAD_J_per_m2": 1.4, "given_back_as_sides_relax_J_per_m2": {"film": 0.18, "ceramic": 0.03}, "contact_angle_degrees": 0, "metal_surface_energy_J_per_m2": 0.26, "ceramic_surface_energy_mean_of_both_faces_J_per_m2": 2.23, "first_layer_above_highest_ceramic_atom_angstrom": 1.73, "first_layer_to_nearest_ceramic_atom": {"Na–Si": {"least_angstrom": 2.8, "mean_angstrom": 3.01, "film_atoms": 12, "film_atoms_near_the_least": 11, "near_means_within_angstrom": 0.35}, "Na–Ni": {"least_angstrom": 2.71, "mean_angstrom": 2.89, "film_atoms": 12, "film_atoms_near_the_least": 11, "near_means_within_angstrom": 0.35}}, "in_the_top_angstrom_of_a_cell_of_the_bare_face": "2 Si and 2 Ni", "area_angstrom2": 139.9, "film_principal_strains": [-0.0018, -0.0678], "angle_as_laid_between_film_shortest_in_plane_bond_and_face_shortest_repeat_degrees": 37.1, "k_mesh": [3, 2, 1], "crystals": ["NiSi is indexed in Pnma, with a = 5.106 Å, b = 3.337 Å, c = 5.549 Å, as DFT relaxed it. It started from the Crystallography Open Database's entry 2300558, which PET-MAD relaxed first."], "structure_relaxed_by_PET_MAD": {"cell_angstrom": [[-8.403, 5.549, 0.0], [-8.403, -11.098, 0.0], [0.0, 0.0, 31.779]], "elements": ["Si", "Si", "Si", "Si", "Si", "Si", "Ni", "Ni", "Ni", "Ni", "Ni", "Ni", "Ni", "Ni", "Ni", "Ni", "Ni", "Ni", "Si", "Si", "Si", "Si", "Si", "Si", "Si", "Si", "Si", "Si", "Si", "Si", "Ni", "Ni", "Ni", "Ni", "Ni", "Ni", "Ni", "Ni", "Ni", "Ni", "Ni", "Ni", "Si", "Si", "Si", "Si", "Si", "Si", "Si", "Si", "Si", "Si", "Si", "Si", "Ni", "Ni", "Ni", "Ni", "Ni", "Ni", "Ni", "Ni", "Ni", "Ni", "Ni", "Ni", "Si", "Si", "Si", "Si", "Si", "Si", "Si", "Si", "Si", "Si", "Si", "Si", "Ni", "Ni", "Ni", "Ni", "Ni", "Ni", "Ni", "Ni", "Ni", "Ni", "Ni", "Ni", "Si", "Si", "Si", "Si", "Si", "Si", "Si", "Si", "Si", "Si", "Si", "Si", "Ni", "Ni", "Ni", "Ni", "Ni", "Ni", "Ni", "Ni", "Ni", "Ni", "Ni", "Ni", "Si", "Si", "Si", "Si", "Si", "Si", "Na", "Na", "Na", "Na", "Na", "Na", "Na", "Na", "Na", "Na", "Na", "Na", "Na", "Na", "Na", "Na", "Na", "Na", "Na", "Na", "Na", "Na", "Na", "Na", "Na", "Na", "Na", "Na", "Na", "Na", "Na", "Na", "Na", "Na", "Na", "Na", "Na", "Na", "Na", "Na", "Na", "Na", "Na", "Na", "Na", "Na", "Na", "Na"], "positions_angstrom": [[-11.058, -3.52, 5.5], [-11.058, -9.069, 5.5], [-11.058, 2.029, 5.5], [-15.26, -4.805, 5.5], [-6.857, 0.744, 5.5], [-6.857, -4.805, 5.5], [-13.059, -4.523, 5.808], [-4.656, 1.026, 5.808], [-4.656, -4.523, 5.808], [-8.858, -3.802, 5.809], [-8.858, -9.351, 5.809], [-8.858, 1.747, 5.809], [-5.926, -6.468, 6.818], [-14.329, -6.468, 6.818], [-5.926, -0.919, 6.818], [-10.128, -1.857, 6.818], [-10.128, -7.406, 6.818], [-1.725, -1.857, 6.818], [-7.805, -7.725, 6.86], [-7.805, 3.372, 6.86], [-7.805, -2.176, 6.86], [-12.006, -0.599, 6.86], [-12.006, -6.148, 6.86], [-3.604, -0.599, 6.86], [-13.883, -3.147, 7.312], [-5.48, 2.402, 7.312], [-5.48, -3.147, 7.312], [-9.682, -5.179, 7.312], [-1.278, 0.37, 7.312], [-9.682, 0.37, 7.312], [-15.767, -4.486, 7.772], [-7.364, 1.062, 7.772], [-7.364, -4.486, 7.772], [-11.566, -3.838, 7.771], [-3.162, 1.711, 7.771], [-3.162, -3.838, 7.771], [-8.595, -1.046, 8.78], [-8.595, -6.595, 8.78], [-8.595, 4.503, 8.78], [-12.796, -1.729, 8.78], [-12.796, -7.278, 8.78], [-4.393, -1.729, 8.78], [-10.498, -2.312, 9.03], [-10.498, -7.86, 9.03], [-2.095, -2.312, 9.03], [-6.296, -6.013, 9.03], [-14.699, -6.013, 9.03], [-6.296, -0.464, 9.03], [-8.058, -8.788, 9.457], [-8.058, 2.309, 9.457], [-8.058, -3.24, 9.457], [-12.26, -5.084, 9.457], [-3.857, 0.465, 9.457], [-3.857, -5.084, 9.457], [-9.962, -4.504, 9.715], [-9.962, -10.053, 9.715], [-9.962, 1.045, 9.715], [-14.164, -3.82, 9.715], [-5.76, 1.729, 9.715], [-5.76, -3.82, 9.715], [-11.235, -1.049, 10.838], [-11.239, -6.588, 10.841], [-2.841, -1.048, 10.835], [-7.036, -7.277, 10.841], [-7.038, 3.819, 10.838], [-7.035, -1.727, 10.831], [-13.118, -2.344, 11.059], [-13.121, -7.893, 11.06], [-4.702, -2.374, 11.036], [-8.914, -0.424, 11.055], [-8.917, -5.975, 11.064], [-0.518, -0.428, 11.062], [-10.657, -3.236, 11.486], [-10.658, -8.771, 11.482], [-10.658, 2.308, 11.488], [-14.864, -5.091, 11.485], [-6.459, 0.469, 11.486], [-6.452, -5.096, 11.489], [-12.569, -4.506, 11.746], [-4.167, 1.053, 11.736], [-4.145, -4.534, 11.742], [-8.357, -3.816, 11.742], [-8.357, -9.349, 11.745], [-8.364, 1.741, 11.746], [-5.38, -6.618, 12.781], [-13.804, -6.625, 12.769], [-5.362, -1.075, 12.714], [-9.575, -1.709, 12.765], [-9.596, -7.242, 12.784], [-9.618, 3.849, 12.777], [-7.313, -7.922, 13.236], [-7.314, 3.145, 13.226], [-7.294, -2.383, 13.187], [-11.496, -0.41, 13.23], [-11.51, -5.916, 13.209], [-3.104, -0.366, 13.175], [-13.356, -3.314, 13.584], [-4.959, 2.202, 13.635], [-4.949, -3.338, 13.537], [-9.145, -4.977, 13.593], [-9.165, -10.539, 13.545], [-9.133, 0.544, 13.565], [-15.219, -4.596, 13.732], [-6.812, 0.926, 13.744], [-6.814, -4.611, 13.738], [-11.028, -3.703, 13.735], [-11.032, -9.256, 13.723], [-11.014, 1.793, 13.739], [-8.165, -6.546, 14.824], [-8.164, 4.554, 14.753], [-8.114, -1.008, 14.783], [-12.341, -1.762, 14.823], [-12.337, -7.288, 14.763], [-3.878, -1.789, 14.708], [-10.126, -2.026, 15.038], [-10.16, -7.596, 15.058], [-1.694, -2.119, 15.078], [-5.949, -6.325, 15.053], [-14.369, -6.344, 15.019], [-5.897, -0.855, 14.945], [-23.272, -5.111, 17.328], [-19.804, -5.147, 16.241], [-24.586, -1.789, 17.327], [-24.414, -8.879, 16.244], [-21.179, -9.55, 16.4], [-26.433, -4.788, 16.461], [-27.383, -10.528, 16.322], [-24.289, -12.082, 17.589], [-28.59, -7.083, 17.582], [-20.932, -2.126, 17.431], [-25.045, -15.0, 16.185], [-30.382, -9.506, 16.517], [-23.812, -3.48, 20.42], [-20.397, -4.46, 20.233], [-16.883, -5.178, 20.141], [-25.889, -6.272, 20.111], [-22.35, -7.288, 20.087], [-18.854, -8.145, 19.708], [-27.925, -9.22, 20.251], [-24.497, -9.932, 20.303], [-21.008, -10.799, 20.36], [-30.255, -11.72, 20.337], [-26.662, -12.77, 20.19], [-22.953, -13.722, 20.321], [-23.013, -5.318, 23.303], [-19.512, -6.243, 23.303], [-24.414, -1.619, 23.303], [-25.114, -8.092, 23.303], [-21.613, -9.017, 23.303], [-26.515, -4.393, 23.303], [-27.215, -10.867, 23.303], [-23.714, -11.792, 23.303], [-28.615, -7.168, 23.303], [-20.913, -2.544, 23.303], [-25.814, -14.566, 23.303], [-30.716, -9.942, 23.303], [-23.714, -3.468, 26.279], [-20.212, -4.393, 26.279], [-16.711, -5.318, 26.279], [-25.814, -6.243, 26.279], [-22.313, -7.168, 26.279], [-18.812, -8.092, 26.279], [-27.915, -9.017, 26.279], [-24.414, -9.942, 26.279], [-20.913, -10.867, 26.279], [-30.016, -11.792, 26.279], [-26.515, -12.717, 26.279], [-23.013, -13.641, 26.279]]}, "structure_relaxed_by_DFT": {"cell_angstrom": [[-8.403, 5.549, 0.0], [-8.403, -11.098, 0.0], [0.0, 0.0, 31.779]], "elements": ["Si", "Si", "Si", "Si", "Si", "Si", "Ni", "Ni", "Ni", "Ni", "Ni", "Ni", "Ni", "Ni", "Ni", "Ni", "Ni", "Ni", "Si", "Si", "Si", "Si", "Si", "Si", "Si", "Si", "Si", "Si", "Si", "Si", "Ni", "Ni", "Ni", "Ni", "Ni", "Ni", "Ni", "Ni", "Ni", "Ni", "Ni", "Ni", "Si", "Si", "Si", "Si", "Si", "Si", "Si", "Si", "Si", "Si", "Si", "Si", "Ni", "Ni", "Ni", "Ni", "Ni", "Ni", "Ni", "Ni", "Ni", "Ni", "Ni", "Ni", "Si", "Si", "Si", "Si", "Si", "Si", "Si", "Si", "Si", "Si", "Si", "Si", "Ni", "Ni", "Ni", "Ni", "Ni", "Ni", "Ni", "Ni", "Ni", "Ni", "Ni", "Ni", "Si", "Si", "Si", "Si", "Si", "Si", "Si", "Si", "Si", "Si", "Si", "Si", "Ni", "Ni", "Ni", "Ni", "Ni", "Ni", "Ni", "Ni", "Ni", "Ni", "Ni", "Ni", "Si", "Si", "Si", "Si", "Si", "Si", "Na", "Na", "Na", "Na", "Na", "Na", "Na", "Na", "Na", "Na", "Na", "Na", "Na", "Na", "Na", "Na", "Na", "Na", "Na", "Na", "Na", "Na", "Na", "Na", "Na", "Na", "Na", "Na", "Na", "Na", "Na", "Na", "Na", "Na", "Na", "Na", "Na", "Na", "Na", "Na", "Na", "Na", "Na", "Na", "Na", "Na", "Na", "Na"], "positions_angstrom": [[-11.058, -3.52, 5.5], [-11.058, -9.069, 5.5], [-11.058, 2.029, 5.5], [-15.26, -4.805, 5.5], [-6.857, 0.744, 5.5], [-6.857, -4.805, 5.5], [-13.059, -4.523, 5.808], [-4.656, 1.026, 5.808], [-4.656, -4.523, 5.808], [-8.858, -3.802, 5.809], [-8.858, -9.351, 5.809], [-8.858, 1.747, 5.809], [-5.926, -6.468, 6.818], [-14.329, -6.468, 6.818], [-5.926, -0.919, 6.818], [-10.128, -1.857, 6.818], [-10.128, -7.406, 6.818], [-1.725, -1.857, 6.818], [-7.805, -7.725, 6.86], [-7.805, 3.372, 6.86], [-7.805, -2.176, 6.86], [-12.006, -0.599, 6.86], [-12.006, -6.148, 6.86], [-3.604, -0.599, 6.86], [-13.883, -3.147, 7.312], [-5.48, 2.402, 7.312], [-5.48, -3.147, 7.312], [-9.682, -5.179, 7.312], [-1.278, 0.37, 7.312], [-9.682, 0.37, 7.312], [-15.767, -4.486, 7.772], [-7.364, 1.062, 7.772], [-7.364, -4.486, 7.772], [-11.566, -3.838, 7.771], [-3.162, 1.711, 7.771], [-3.162, -3.838, 7.771], [-8.595, -1.046, 8.78], [-8.595, -6.595, 8.78], [-8.595, 4.503, 8.78], [-12.796, -1.729, 8.78], [-12.796, -7.278, 8.78], [-4.393, -1.729, 8.78], [-10.498, -2.312, 9.03], [-10.498, -7.86, 9.03], [-2.095, -2.312, 9.03], [-6.296, -6.013, 9.03], [-14.699, -6.013, 9.03], [-6.296, -0.464, 9.03], [-8.058, -8.788, 9.457], [-8.058, 2.309, 9.457], [-8.058, -3.24, 9.457], [-12.26, -5.084, 9.457], [-3.857, 0.465, 9.457], [-3.857, -5.084, 9.457], [-9.962, -4.504, 9.715], [-9.962, -10.053, 9.715], [-9.962, 1.045, 9.715], [-14.164, -3.82, 9.715], [-5.76, 1.729, 9.715], [-5.76, -3.82, 9.715], [-11.233, -1.042, 10.832], [-11.235, -6.585, 10.835], [-2.835, -1.044, 10.831], [-7.037, -7.284, 10.84], [-7.032, 3.815, 10.834], [-7.035, -1.734, 10.826], [-13.112, -2.352, 11.044], [-13.108, -7.908, 11.047], [-4.697, -2.375, 11.027], [-8.904, -0.416, 11.038], [-8.907, -5.966, 11.045], [-0.501, -0.418, 11.039], [-10.657, -3.227, 11.48], [-10.656, -8.768, 11.477], [-10.658, 2.311, 11.487], [-14.859, -5.097, 11.485], [-6.458, 0.458, 11.482], [-6.455, -5.103, 11.484], [-12.561, -4.51, 11.734], [-4.16, 1.043, 11.733], [-4.152, -4.527, 11.735], [-8.358, -3.814, 11.735], [-8.355, -9.355, 11.737], [-8.355, 1.744, 11.726], [-5.374, -6.629, 12.754], [-13.779, -6.631, 12.738], [-5.362, -1.082, 12.697], [-9.574, -1.697, 12.734], [-9.574, -7.24, 12.744], [-9.588, 3.85, 12.73], [-7.289, -7.946, 13.233], [-7.28, 3.139, 13.206], [-7.278, -2.401, 13.187], [-11.478, -0.384, 13.22], [-11.479, -5.911, 13.202], [-3.082, -0.373, 13.184], [-13.343, -3.309, 13.575], [-4.946, 2.203, 13.644], [-4.949, -3.334, 13.558], [-9.135, -4.994, 13.599], [-9.156, -10.56, 13.55], [-9.133, 0.546, 13.552], [-15.199, -4.622, 13.719], [-6.806, 0.917, 13.716], [-6.802, -4.637, 13.719], [-11.009, -3.692, 13.71], [-11.009, -9.244, 13.701], [-11.005, 1.826, 13.722], [-8.134, -6.577, 14.785], [-8.138, 4.523, 14.713], [-8.104, -1.018, 14.73], [-12.31, -1.745, 14.77], [-12.314, -7.277, 14.729], [-3.89, -1.768, 14.693], [-10.11, -2.004, 15.018], [-10.143, -7.565, 15.027], [-1.713, -2.038, 15.037], [-5.924, -6.342, 15.042], [-14.354, -6.381, 15.006], [-5.898, -0.844, 14.941], [-23.286, -5.121, 17.365], [-19.897, -5.048, 16.178], [-24.62, -1.764, 17.317], [-24.368, -8.882, 16.206], [-21.137, -9.527, 16.399], [-26.406, -4.75, 16.407], [-27.366, -10.502, 16.29], [-24.329, -12.109, 17.559], [-28.621, -7.04, 17.536], [-20.938, -2.017, 17.414], [-25.07, -15.03, 16.161], [-30.392, -9.473, 16.462], [-23.834, -3.474, 20.417], [-20.417, -4.431, 20.207], [-16.915, -5.18, 20.165], [-25.907, -6.268, 20.062], [-22.363, -7.276, 20.148], [-18.875, -8.17, 19.75], [-27.931, -9.213, 20.204], [-24.505, -9.937, 20.292], [-21.037, -10.803, 20.342], [-30.288, -11.711, 20.329], [-26.677, -12.768, 20.197], [-22.96, -13.719, 20.305], [-23.015, -5.315, 23.268], [-19.514, -6.24, 23.268], [-24.416, -1.616, 23.268], [-25.116, -8.09, 23.268], [-21.615, -9.014, 23.268], [-26.517, -4.39, 23.268], [-27.217, -10.864, 23.268], [-23.716, -11.789, 23.268], [-28.617, -7.165, 23.268], [-20.915, -2.541, 23.268], [-25.816, -14.563, 23.268], [-30.718, -9.939, 23.268], [-23.716, -3.466, 26.245], [-20.214, -4.39, 26.245], [-16.713, -5.315, 26.245], [-25.816, -6.24, 26.245], [-22.315, -7.165, 26.245], [-18.814, -8.09, 26.245], [-27.917, -9.014, 26.245], [-24.416, -9.939, 26.245], [-20.915, -10.864, 26.245], [-30.018, -11.789, 26.245], [-26.517, -12.714, 26.245], [-23.015, -13.638, 26.245]]}, "work_of_adhesion_is_capped": "The calculated work to part is larger than the metal's own work of cohesion, so the work of adhesion is the latter. The work to part is the interface's, and a margin of under about 0.1 J/m² doesn't settle which would break first.", "notes_on_the_results": {"warnings": ["The first layer's atoms have moved sideways against one another by 0.7 Å in rms, so that layer has turned or rearranged under the rest of the film, and the results are for that structure. In PET-MAD this placing takes 1.40 J/m² to part, against a median of 1.46 for all 16."]}, "run_times": ["search of a film's placings with PET-MAD (168 atoms): 213 s on 16 vCPUs (AMD EPYC).", "r²SCAN+rVV10 relaxation of a slab, 5 runs (48 to 168 atoms): 45 to 452 s each on 16 vCPUs (AMD EPYC, Intel Xeon)."]}